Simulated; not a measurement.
{"formula": "TaCu3Po4", "space_group": "P-43m", "property": "effective masses", "method": {"name": "r²SCAN+rVV10 without spin–orbit coupling or phonons, as the bare bands' conductivity masses, averaged over each edge's carriers at 300 K", "program": "The DFT code and BoltzTraP2 26.3.1", "known_error": "Without spin–orbit coupling, masses in compounds of Tl, Pb, Bi, Po or At can be far off, and in our tests on two lead chalcogenides were about four times the measured ones or more."}, "notes": ["The distance to the next band is the least at one k-point, among the states within 0.1 eV of the edge.", "Spin–orbit coupling on its heavy atoms can change the masses markedly.", "Spin–orbit coupling splits a degenerate valence top, and in our tests on nine cubic crystals made the holes' density-of-states mass 1.8 times lighter.", "The remaining notes are on the crystal's structure and ground state.", "Nearly all the compounds of Po from which the hull is built are copies of like elements' compounds, so a missing competing phase is likelier than usual.", "Without spin–orbit coupling, the gap in r²SCAN+rVV10 of a compound of Pb, Bi or Po can be far wider than the real one, as it is in PbTe and Bi₂Te₃.", "With spin–orbit coupling a gap in r²SCAN+rVV10 is usually too narrow, so it needn't be nearer the real one than the gap without."], "caution": "Some of these results are doubtful; see the notes after them.", "structure": {"cell": {"a": 6.031}, "sites": [["Ta", "1a", 0, 0, 0], ["Cu", "3d", 0.5, 0, 0], ["Po", "4e", 0.2633, 0.2633, 0.2633]], "relaxed_in": "r²SCAN+rVV10", "starting_structure": "a guess, made by putting other elements into another crystal's structure, with its cell estimated from like compounds, by learned potentials and a fit to DFT's volumes"}, "values": {"electron_mass_mₑ": 0.85, "electron_density_of_states_mass_mₑ": 2.3, "effective_density_of_conduction_states_at_300_K_per_cm3": 8.7e+19, "conduction_bottom_at": "X", "distance_to_the_next_conduction_band_eV": 0.4, "hole_mass_mₑ": 0.5, "hole_density_of_states_mass_mₑ": 0.99, "effective_density_of_valence_states_at_300_K_per_cm3": 2.5e+19, "valence_top_at": "R", "distance_to_the_next_valence_band_eV": 0.0}, "ground_state": {"method": "r²SCAN+rVV10", "program": "dft", "energy_above_hull_meV_per_atom": 14, "magnetic_order": "none"}, "notes_on_the_results": {"notes": ["Three bands meet at the valence top, to within 5 meV.", "With spin–orbit coupling the conduction bottom is at Γ, so the electrons' masses may differ from these."]}, "run_times": {"this_property": ["r²SCAN+rVV10 single point with band energies, 2 runs (8 atoms, 5×5×5 k-mesh): 31 s (bands at 19 k-points) and 40 s (bands at 30 k-points) on 4 vCPUs (Intel Xeon).", "r²SCAN+rVV10 single point with band energies, 4 runs (8 atoms, 5×5×5 k-mesh): from 22 s (bands at 106 k-points) to 59 s (bands at 320 k-points) on 16 vCPUs, summing to 2.9 min.", "BoltzTraP2, band interpolation and Boltzmann transport (8 atoms, 5 bands, 293 irreducible k-points): 7 s on 4 vCPUs (Intel Xeon).", "Together these used 51 vCPU-minutes."]}}